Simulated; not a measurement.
{"formula": "CeHg2I8", "space_group": "C2/m", "property": "Bader charges", "method": {"name": "r²SCAN+rVV10, with Bader's analysis of the density", "program": "our DFT code", "known_error": "In our tests on over 100 crystals, our DFT code's and VASP's mean charges of an element differed by 0.01 e in the median, and by about 0.3 e at most, in perchlorates, where our DFT code's match a calculation with all the electrons."}, "notes": ["Sites are numbered by element in the order of the structure's list, and are given only where an element's atoms differ by 0.05 e or more.", "A Bader charge is not an oxidation state: in a salt it's usually smaller, and in an alloy it also counts how the atoms share the space.", "Our own script averages the atoms' charges, and gives any maximum of the density on a bond between two like atoms of a non-metal or metalloid to those atoms.", "The values leave out spin–orbit coupling.", "The remaining notes are on the crystal's structure and ground state.", "r²SCAN leaves the 4f electron of trivalent Ce at the Fermi level, which can make an insulator a metal. A partly filled 4f shell has several states in r²SCAN, and a calculation can end in one that is up to 0.1 eV per atom above the lowest.", "With spin–orbit coupling a gap in r²SCAN+rVV10 is usually too narrow, so it needn't be nearer the real one than the gap without."], "caution": "The crystal's structure or ground state is in some doubt; see the notes after the results.", "structure": {"cell": {"a": 15.203, "b": 8.604, "c": 7.013, "beta": 90.6}, "sites": [["Ce", "2a", 0, 0, 0], ["Hg", "4i", 0.1845, 0, 0.6245], ["I", "4i", 0.1759, 0, 0.2122], ["I", "4i", 0.3532, 0, 0.7352], ["I", "8j", 0.0742, 0.2532, 0.7465]], "relaxed_in": "r²SCAN+rVV10", "starting_structure": "a calculated one from the Alexandria database"}, "values": {"mean_charges_e": {"Ce": 1.85, "Hg": 0.42, "I": -0.34}, "charges_of_unlike_sites_e": {"I1": -0.38, "I2": -0.28, "I3": -0.34}, "mean_basin_volumes_Å3": {"Ce": 20.5, "Hg": 27.5, "I": 47.7}}, "ground_state": {"method": "r²SCAN+rVV10", "program": "our DFT code", "energy_above_hull_meV_per_atom": 78, "magnetic_order": "none"}, "notes_on_the_results": {"notes": ["The remaining notes are on the crystal's structure and ground state.", "The crystal's relaxation moved far from the starting structure.", "In r²SCAN+rVV10, a gap as narrow as this crystal's is often half the real one, or less.", "Its Ce comes out tetravalent, with no moment, which is doubtful in a compound without N, O, F or Cl: in our tests Ce was trivalent in all 30 such compounds that had a gap and a measured structure, though most of their formulas ask for that. So the real crystal, if it exists, may have moments on Ce, and then a narrower gap or none, whatever the method's usual error."]}, "run_times": {"this_property": ["Our DFT code, r²SCAN+rVV10 single point with Bader charges (11 atoms, 90 k-points): 73 s on 16 vCPUs (Intel Xeon)."]}}